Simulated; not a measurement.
{"subject": "Diffusion of one Pd adatom on one layer of pseudomorphic Pd on W(110)", "series": ["Adatoms on one layer of pseudomorphic Pd on W(110), in which the adatom changes", "Pd adatoms on W(110), with a pseudomorphic cap beneath them, in which the cap changes"], "substrate": "The cell has Pd₁₆W₄₈ and one adatom, in 10.95 × 10.95 Å at 109°, and is 22.2 Å high. It was cut from the bcc crystal (a = 3.162 Å in r²SCAN+rVV10), with close-packed rows along x, and its lowest 32 atoms are held. The added element's arrangement is a chosen model, begun on the sites that continue the metal's own stacking, and wasn't compared with others, such as mixed, clustered or misfitted ones. The clean slab was relaxed in each semilocal method, also from one random shake, after which it distorted by up to 0.50 Å in r²SCAN+rVV10 (which lowers the cell by 0.97 eV). Each method keeps its own lowest structure, and the others' began from r²SCAN+rVV10's. No other reconstruction was tried, whatever the real face does.", "method": {"r²SCAN+rVV10": "Plane-wave PAW in the DFT code, with a cutoff of 450 eV (the middle of a smooth one), 3 × 3 k-points centred on Γ, Gaussian smearing of 0.15 eV extrapolated to zero, and a dipole correction. Sites and saddles were run without spin, unless a test of each found a lower magnetic state. Each site and saddle is converged to 0.03 eV/Å on DFT's own forces, and each saddle's DFT curvature along its path is negative or nearly zero, unless a doubt says otherwise. Forces had an SCF tolerance of 1e-6 eV an atom, which is looser than the default. Each energy had the default, and the program's search for lower electronic states.", "PBEsol": "Converged in the same way at its own lattice constant (-0.2%), with a cutoff of 420 eV. Its points began at r²SCAN+rVV10's, and it had no search of its own for other sites or paths.", "RPBE": "Converged in the same way at its own lattice constant (+1.1%), with a cutoff of 420 eV. Its points began at r²SCAN+rVV10's, and it had no search of its own for other sites or paths.", "search": "The learned potential PET-MAD-S v1.6.0, corrected to this case's 14 r²SCAN+rVV10 points, proposed the structures. From 9 unlike places it found 1 site and traced 2 paths between sites, and 2 exchanges with one surface atom, of which DFT followed the lowest if it came within about 0.6 eV of the hops. Every energy here is DFT's, but which sites a saddle joins, and the stability of each point in other directions, rest on that corrected potential. An exchange that DFT didn't follow can still end far below the adatom's lowest site.", "left_out": "The energies have no zero-point or thermal part, and no spin–orbit coupling. The cell is neutral, and the surface has no defects but those named."}, "known_errors": ["No measurement on a strained, capped, alloyed or partly covered metal was compared. Against 87 measured barriers on flat faces, mostly of metals, r²SCAN+rVV10's median error is 26% (0.08 eV), more often too high than too low, which misses our mark of 20%. Between cases that share an adatom or a substrate and differ by over 0.1 eV, it has the right order in 169 of 186 pairs, with a mean error of 47% of the mean difference. The measurements have errors too, and those of different laboratories sometimes differ severalfold. On the 67 that all three have, the median errors are 25% in r²SCAN+rVV10, 26% in PBEsol and 19% in RPBE.", "Against 26 measured adsorption energies of metal atoms, nearly all on metals, r²SCAN+rVV10's median error is 26% (0.53 eV; always guessing the measured median gives 15%), and it binds too strongly in 21. That misses our mark of 10%.", "A harder search from other starts, begun on another potential, was made for 24 random cases of this sort. It changed none of 31 barriers by over 0.03 eV, and 2 more had a value in only one of the searches. Rearranged structures are only met by chance, and it met one over 0.1 eV below the usual search's lowest in 1 of those cases. In one its lowest site was 1.6 eV (20%) higher.", "In 15 random cases on flat metals, two more layers with a finer k-mesh and more vacuum changed barriers by a mean of 0.01 eV (2% of their mean size) and at most 0.03 eV, and adsorption energies by a mean of 0.04 eV (1% or less of their mean size) and at most 0.14 eV. In 1 case the larger cell gave no barrier. In one more the two cells' lowest sites were unlike structures, 2.8 eV apart.", "In 11 random cases on flat metals, a wider cell changed barriers by a mean of 0.01 eV (3% of their mean size) and at most 0.07 eV, and adsorption energies by a mean of 0.04 eV (1% of their mean size) and at most 0.11 eV. In one more the two cells' lowest sites were unlike structures, 1.1 eV apart."], "meanings": "An adsorption energy is from the clean slab and the free atom, and is negative where the atom binds. A barrier for hopping is the highest saddle on the lowest route that was found from the adatom's lowest site to a copy of it, less that site's energy. A structure counts as rearranged, and not as a site, if an atom of the slab has left its place, or if the adatom lies over 2 Å below where it would touch the slab from above (by covalent radii).", "energies_eV": {"barrier for hopping, in the easiest direction": {"r²SCAN+rVV10": 0.325, "PBEsol": 0.345, "RPBE": 0.251}, "adsorption energy": {"r²SCAN+rVV10": -3.411, "PBEsol": -3.394, "RPBE": -2.355}}, "agreement_between_methods": ["The barrier for hopping spans 0.094 eV among these 3 methods, or 31% of their mean size.", "The adsorption energy spans 1.056 eV among these 3 methods, or 35% of their mean size.", "They agree on the sign of each energy that more than one of them gives."], "rates_per_second": {"about": "At 25, 100, 250 and 400 °C, for crossing one copy of that saddle from the site that its barrier counts from, by transition-state theory with no tunnelling or recrossing. Every method takes r²SCAN+rVV10's prefactors, which treat the adatom alone, on a held slab, as a quantum harmonic oscillator. The prefactors haven't been checked against measurements, and an error of 0.1 eV in a barrier changes a rate 49-fold at 25 °C and 5.6-fold at 400 °C.", "hopping, in the easiest direction": {"prefactor": "1.6e12, 1.6e12, 1.6e12, 1.6e12 (from vibrations of 1.5, 3.0 and 4.5 THz at the site, and 2.6 and 4.8 THz across the saddle)", "r²SCAN+rVV10": "5.1e6, 6.5e7, 1.2e9, 5.9e9", "PBEsol": "2.4e6, 3.5e7, 7.6e8, 4.2e9", "RPBE": "9.2e7, 6.5e8, 6.1e9, 2.1e10", "fastest_over_slowest": "39, 19, 8, 5.1"}}, "routes_in_r²SCAN+rVV10": {"barrier for hopping, in the easiest direction": "Routes of this height span the whole plane. On the corrected potential one of them has 1 move, of 2.7 Å, and advances by (-2.7, 0.0) Å."}, "sites_and_saddles_in_r²SCAN+rVV10": {"lowest site": {"place": "a long bridge (the lattice's own site)", "nearest_neighbours_A": "2 Pd at 2.59, 1 Pd at 2.80, 1 Pd at 2.87", "height_over_the_clean_slab's_outermost_atom_A": 1.92, "most_displaced_atom_of_the_slab": "Pd, by 0.14 Å", "adatom's_Bader_charge_e": -0.16, "adatom's_Hirshfeld_moment_muB": 0.0, "change_in_the_work_function_eV": -0.01, "atoms_around_the_adatom_A": "Pd 0.00 0.00 0.00; Pd 1.02 1.35 -1.96; Pd -0.94 -1.41 -1.96; Pd -1.70 1.21 -1.87; Pd 1.76 -1.25 -1.89; W -0.36 0.25 -4.00"}, "saddle of the hop": {"energy_over_the_lowest_site_eV": 0.325, "place": "a short bridge", "nearest_neighbours_A": "2 Pd at 2.55", "height_over_the_clean_slab's_outermost_atom_A": 2.09, "most_displaced_atom_of_the_slab": "Pd, by 0.14 Å", "adatom's_Bader_charge_e": -0.16, "adatom's_Hirshfeld_moment_muB": 0.0, "change_in_the_work_function_eV": -0.03, "adatom's_rough_share_of_the_motion_along_the_path": 0.96, "atoms_around_the_adatom_A": "Pd 0.00 0.00 0.00; Pd -0.46 1.29 -2.15; Pd 0.56 -1.28 -2.14; Pd -2.13 -1.26 -2.04; Pd 2.25 1.19 -2.05; Pd -3.18 1.24 -2.08; Pd 3.29 -1.33 -2.07"}}, "clean_surface": {"work_function_eV": {"r²SCAN+rVV10": 4.41, "PBEsol": 4.53, "RPBE": 4.19}, "top_layer's_d_band_centre_from_the_Fermi_level_eV": {"r²SCAN+rVV10": {"Pd": -2.68}}}, "free_atom": {"moment_muB": {"r²SCAN+rVV10": 0.0, "PBEsol": 0.0, "RPBE": 0.0}}, "run_times": ["r²SCAN+rVV10 relaxation of a bulk metal in the DFT code (1 atoms): 9 s on 8 vCPUs (AMD EPYC).", "r²SCAN+rVV10 relaxation of a clean slab (64 atoms): 423 s on 16 vCPUs (AMD EPYC).", "search for sites and paths on the learned potential PET-MAD-S v1.6.0 (65 atoms): 102 s on 8 vCPUs (Intel Xeon).", "r²SCAN+rVV10 single points that steer the search in the DFT code, 4 runs (65 atoms): 214 to 396 s each on 16 vCPUs (AMD EPYC 9755, Intel Xeon 6975P-C).", "search for sites and paths on the learned potential PET-MAD-S v1.6.0, corrected to the DFT points so far, 2 runs (65 atoms): 123 to 354 s each on 8 vCPUs (AMD EPYC, Intel Xeon).", "r²SCAN+rVV10 points that settle a minimum, and its search for lower states, in the DFT code (65 atoms): 713 s on 16 vCPUs (AMD EPYC).", "r²SCAN+rVV10 points that settle a saddle, and its search for lower states, in the DFT code (65 atoms): 736 s on 16 vCPUs (Intel Xeon).", "r²SCAN+rVV10 single point of a clean slab, with the search for lower states, in the DFT code (64 atoms): 383 s on 16 vCPUs (AMD EPYC).", "r²SCAN+rVV10 states of a free atom in the DFT code (1 atoms): 108 s on 8 vCPUs (AMD EPYC).", "r²SCAN+rVV10 single points for the adatom's vibrations in the DFT code, 2 runs (65 atoms): 241 to 378 s each on 16 vCPUs (AMD EPYC, Intel Xeon).", "PBEsol relaxation of a bulk metal in the DFT code (1 atoms): 8 s on 8 vCPUs (AMD EPYC).", "PBEsol relaxation of a clean slab, 2 runs (64 atoms): 24 to 193 s each on 16 vCPUs (AMD EPYC).", "PBEsol single point of a clean slab, with the search for lower states, in the DFT code (64 atoms): 209 s on 16 vCPUs (AMD EPYC).", "PBEsol states of a free atom in the DFT code (1 atoms): 14 s on 8 vCPUs (AMD EPYC).", "PBEsol points that settle a minimum, and its search for lower states, in the DFT code (65 atoms): 699 s on 16 vCPUs (Intel Xeon).", "PBEsol points that settle a saddle, and its search for lower states, in the DFT code (65 atoms): 526 s on 16 vCPUs (Intel Xeon).", "RPBE relaxation of a bulk metal in the DFT code (1 atoms): 7 s on 8 vCPUs (AMD EPYC).", "RPBE relaxation of a clean slab, 2 runs (64 atoms): 25 to 212 s each on 16 vCPUs (AMD EPYC).", "RPBE single point of a clean slab, with the search for lower states, in the DFT code (64 atoms): 267 s on 16 vCPUs (AMD EPYC).", "RPBE states of a free atom in the DFT code (1 atoms): 18 s on 8 vCPUs (AMD EPYC).", "RPBE points that settle a minimum, and its search for lower states, in the DFT code (65 atoms): 501 s on 16 vCPUs (AMD EPYC 9755).", "RPBE points that settle a saddle, and its search for lower states, in the DFT code (65 atoms): 261 s on 16 vCPUs (AMD EPYC)."]}